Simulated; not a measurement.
{"formula": "InPSe2S2", "space_group": "C2", "property": "Pockels effect", "method": {"name": "r²SCAN perturbation theory for χ⁽²⁾, the Raman tensors and the Born charges, and r²SCAN+rVV10 finite displacements for the vibrations at Γ, in a clamped cell at 0 K and at low optical frequency", "program": "The DFT code, with our own scripts for combining those by Veithen, Gonze and Ghosez's formula", "known_error": "In our tests on ten bulk crystals with gaps over 1.5 eV in r²SCAN, a main entry was typically 16% from the measured one and 0.6 to 1.3 times it, but three or four times off against films of AlN and GaN, and other entries were rougher."}, "notes": ["r is in Voigt's notation, with x along a, y along b and z normal to both. Symmetry gives the entries that aren't listed, and all change sign in the inverted crystal.", "Each largest value is over all polarisations of the light and directions of the field. The field's sense, which isn't given, is the one that makes r positive, and its parts' signs follow that.", "A field E changes the refractive index n by −n³rE/2.", "The electrons' and the ions' parts are given for the six largest entries only.", "The remaining notes are on the crystal's structure and ground state.", "The gap in r²SCAN+rVV10 is typically 20 to 30% too narrow, by our tests."], "structure": {"cell": {"a": 8.134, "b": 9.265, "c": 5.73, "beta": 133.88}, "sites": [["In", "2a", 0, 0, 0], ["P", "2b", 0, 0.2454, 0.5], ["Se", "4c", 0.1996, 0.3735, 0.4427], ["S", "4c", 0.2303, 0.1308, 0.9217]], "relaxed_in": "r²SCAN+rVV10", "starting_structure": "a calculated one from the Open Quantum Materials Database"}, "values": {"largest_r_pm_per_V": 8.55, "largest_n3r_pm_per_V": 125, "largest_n3r_over_the_permittivity_along_the_field_pm_per_V": 13.7, "of_the_largest_r": {"light_polarised": "at θ = 73° from z and φ = 138° from x", "field": "at θ = 75° from z and φ = 149° from x", "electrons_part_pm_per_V": 5.96, "ions_part_pm_per_V": 2.59, "clamped_permittivity_along_the_field": 9.3, "vibrations_that_give_most": [{"frequency_cm-1": 55, "part_pm_per_V": 1.62, "kinetic_energy": "75% on Se and 18% on In"}, {"frequency_cm-1": 85, "part_pm_per_V": 0.86, "kinetic_energy": "74% on S and 13% on In"}, {"frequency_cm-1": 127, "part_pm_per_V": 0.62, "kinetic_energy": "53% on S, 23% on Se and 21% on In"}]}, "of_the_largest_n3r_over_the_permittivity": {"light_polarised": "at θ = 71° from z and φ = 135° from x", "field": "at θ = 79° from z and φ = 160° from x", "refractive_index": 2.45, "r_pm_per_V": 8.42, "electrons_part_pm_per_V": 5.73, "ions_part_pm_per_V": 2.69, "clamped_permittivity_along_the_field": 9.03, "vibrations_that_give_most": [{"frequency_cm-1": 55, "part_pm_per_V": 1.93, "kinetic_energy": "75% on Se and 18% on In"}, {"frequency_cm-1": 85, "part_pm_per_V": 0.8, "kinetic_energy": "74% on S and 13% on In"}]}, "r_pm_per_V": {"r61": -6.0, "r12": -4.6, "r32": 4.49, "r41": 4.44, "r52": 4.4, "r63": 4.22, "r43": 4.16, "r22": -0.93}, "electrons_parts_pm_per_V": {"r61": -3.62, "r12": -3.75, "r32": 3.37, "r41": 3.37, "r52": 3.59, "r63": 3.53}, "ions_parts_pm_per_V": {"r61": -2.37, "r12": -0.86, "r32": 1.13, "r41": 1.07, "r52": 0.81, "r63": 0.69}, "refractive_indices_for_light_polarised": {"at θ = 57° from z and φ = 0° from x": 2.4, "at θ = 33° from z and φ = 180° from x": 2.443, "along b": 2.473}}, "ground_state": {"method": "r²SCAN+rVV10", "program": "dft", "energy_above_hull_meV_per_atom": 26, "magnetic_order": "none"}, "notes_on_the_results": {"notes": ["The electrons' response keeps r²SCAN's own gap, which is about 2.1 eV on its k-mesh, though a mesh can miss the band edges. The cell is clamped, as above its acoustic resonances, so the part that a piezoelectric strain adds is left out.", "The product n³r is largest for about the same light and field as r."]}, "run_times": {"this_property": ["r²SCAN DFPT Raman tensors and χ⁽²⁾ with their ground state (6 atoms, 4×4×4 k-mesh, further k-points of its own for the field's response): 39 s on 16 vCPUs (AMD EPYC).", "r²SCAN+rVV10 finite-difference Γ-point phonons with their ground state (6 atoms, 5×5×5 k-mesh): 34 s on 16 vCPUs (AMD EPYC).", "r²SCAN DFPT permittivity and Born charges with their ground state (6 atoms, 5×5×5 k-mesh, further k-points of its own for the field's response): 9 s on 16 vCPUs (AMD EPYC).", "Together these used 22 vCPU-minutes."]}}